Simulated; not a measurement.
{"formula": "RuPtCuSi", "space_group": "F-43m", "property": "relaxed structure and formation energy", "method": {"name": "r²SCAN", "program": "our DFT code", "known_error": "On alloys and other crystals with few anions or none in our tests, it missed measured formation enthalpies by 0.05 eV per atom and volumes by 1.5% on average. Its competing phases and elements may have used any of our builds. Put on one zero, their energies agreed within 0.13 meV per atom in nine of ten, but about one magnetic run in fifty ended in another state."}, "notes": ["A learned potential took the relaxation's first steps, and DFT finished it. No distortion of lower symmetry was looked for, except any that an order of spins or orbitals brings, so the crystal may be unstable against one.", "The values with spin–orbit coupling rest on a further run, with no atom moved. All the others leave it out. In our tests on six compounds, our DFT code and VASP differed by 0.01 eV per atom on average in the coupling's effect on the formation energy.", "The hull is built from a list of measured and predicted phases of these elements, in the same method. Most of those were relaxed by a learned potential and then loosely by DFT, which in a few left the potential's cell as it was.", "In our tests the cohesive energies of 22 transition metals missed by 0.4 eV per atom on average, and a compound carries its elements' errors in proportion.", "The states at the Fermi level are averaged over about 0.1 eV.", "The formation energy is relative to hcp Ru, fcc Pt, fcc Cu and diamond Si.", "Our list of phases has no other structure of this formula, so none was compared."], "structure": {"cell": {"a": 5.897}, "sites": [["Ru", "4a", 0, 0, 0], ["Pt", "4b", 0.5, 0.5, 0.5], ["Cu", "4c", 0.25, 0.25, 0.25], ["Si", "4d", 0.75, 0.75, 0.75]], "relaxed_in": "r²SCAN", "before_relaxation": {"source": "a calculated one from the Alexandria database", "space_group": "F-43m", "cell": {"a": 5.958}, "sites": [["Ru", "4a", 0, 0, 0], ["Pt", "4b", 0.5, 0.5, 0.5], ["Cu", "4c", 0.25, 0.25, 0.25], ["Si", "4d", 0.75, 0.75, 0.75]]}}, "values": {"formation_energy_eV_per_atom": -0.377, "energy_above_hull_meV_per_atom": 87, "cohesive_energy_eV_per_atom": 5.51, "band_gap_eV": 0.0, "states_at_fermi_level_per_eV_per_atom": 0.33, "unenhanced_sommerfeld_coefficient_mJ_per_K2_per_mol_of_atoms": 0.77, "density_g_per_cm3": 12.56, "volume_Å3_per_atom": 12.82, "magnetic_order": "none", "formation_energy_with_spin_orbit_eV_per_atom": -0.365, "band_gap_with_spin_orbit_eV": 0.0, "states_at_fermi_level_with_spin_orbit_per_eV_per_atom": 0.33, "dimensions_of_bonding": 3, "is_polar": false, "nearest_neighbours_Å": {"Pt–Cu": 2.55, "Ru–Cu": 2.55, "Ru–Si": 2.55}, "neighbours": {"Ru": "4 Cu at 2.55 Å, 4 Si at 2.55 Å and 6 Pt at 2.95 Å", "Pt": "4 Cu at 2.55 Å, 4 Si at 2.55 Å and 6 Ru at 2.95 Å", "Cu": "4 Pt at 2.55 Å, 4 Ru at 2.55 Å and 6 Si at 2.95 Å", "Si": "4 Ru at 2.55 Å, 4 Pt at 2.55 Å and 6 Cu at 2.95 Å"}, "lowest_mixture_of_other_formulas": [{"formula": "PtCu3", "space_group": "Pm-3m", "share_of_atoms": 0.333, "formation_energy_eV_per_atom": -0.158, "structure_is_from": "the Materials Project"}, {"formula": "RuSi", "space_group": "P2_13", "share_of_atoms": 0.333, "formation_energy_eV_per_atom": -0.66, "structure_is_from": "the Materials Project"}, {"formula": "Pt2Si", "space_group": "I4/mmm", "share_of_atoms": 0.25, "formation_energy_eV_per_atom": -0.769, "structure_is_from": "the Materials Project"}, {"formula": "Ru", "share_of_atoms": 0.083}], "energy_above_that_mixture_meV_per_atom": 87}, "notes_on_the_results": {"notes": ["No lower state came from starting with parallel or opposed spins."]}, "run_times": {"relaxation_and_ground_state": ["The learned potential PET-MAD, first guess at the structure, which DFT may not use (4 atoms): 17 s on 4 vCPUs (Intel Xeon).", "Our DFT code, r²SCAN single point, 8 runs: from 3 s (4 atoms, 9×9×9 k-mesh, light settings) to 21 s (8 atoms, 432 k-points, spin-polarised, light settings) on 4 vCPUs, summing to 74 s.", "Our DFT code, r²SCAN relaxation, 2 runs (4 atoms, 4 steps): 9 s (9×9×9 k-mesh) and 15 s (16×16×16 k-mesh) on 4 vCPUs.", "Our DFT code, r²SCAN single point with band energies (4 atoms, 1,024 k-points, bands at 145 k-points): 12 s on 4 vCPUs (AMD EPYC).", "Our DFT code, r²SCAN single point with density of states (4 atoms, 14×14×14 k-mesh): 12 s on 4 vCPUs (AMD EPYC).", "Our DFT code, r²SCAN+SOC single point with density of states (4 atoms, 14×14×14 k-mesh): 12 s on 16 vCPUs (AMD EPYC).", "Together these used 12 vCPU-minutes."]}}